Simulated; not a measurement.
{"formula": "CrTe2", "space_group": "P-3m1", "property": "relaxed structure and ground state", "method": {"name": "r²SCAN+D3", "program": "dft", "in_general": "The crystal is relaxed with density functional theory in a plane-wave PAW code, using r²SCAN+D3, with spin. That is r²SCAN, a meta-GGA functional, with the D3(BJ) correction for dispersion forces. DFT starts from a learned potential's guess (PET-MAD or PET-OMat) where that lies near the starting structure, and from the starting structure too where the guess goes far. A few collinear magnetic orders are tried wherever a moment survives, and the relaxation keeps the starting symmetry unless such an order lowers it. All this is at 0 K, for perfectly ordered crystals, without zero-point energy, spin–orbit coupling or a Hubbard U. D3 adds an attraction between pairs of atoms, whose strength goes by their elements and their numbers of neighbours. It is used with Becke–Johnson damping and without its three-body term. D4 has one, but its pair terms differ too, since they depend on charges and have other fitted numbers. In the binding between layers, chains or molecules, that difference outweighed the triples in about half of 38 crystals that we compared. For some elements the pairs' strength can change abruptly with the number of neighbours, which put steps of up to 75 meV per atom in the energies of their measured crystals as we scaled the cells. Such steps turned up with Cr, Mn, Fe, Co, Ni, Ge, Mo, Tc, Ru, Pd, In, Sn, W, Re, Tl and Pb, though seldom with some of them.", "caveats": ["In our tests, without D3, r²SCAN made most magnetic metals' net moments too large, a few by over half. A weak moment can be several times too large, and even a large one may not be real.", "The ground state's runs didn't search the filling of the open d or f shell, so a state of lower energy, perhaps with a gap, may have been missed."]}, "notes": ["In our tests, without D3, r²SCAN made most magnetic metals' net moments too large, a few by over half. A weak moment can be several times too large, and even a large one may not be real.", "The dispersion term of r²SCAN+D3 can change abruptly with an atom's number of neighbours. As we scaled measured crystals' cells, this put steps of up to 53 meV per atom in the energies of some with Cr. We didn't check this crystal or its elements' references for such a step. One could make its cell and energy wrong."], "caution": "Some of these results are doubtful; see the notes after them.", "values": {"volume_Å3_per_atom": 25.71, "density_g_per_cm3": 6.61, "formation_energy_eV_per_atom": -0.396, "band_gap_eV": 0.0, "magnetic_order": "ferromagnetic", "net_spin_moment_μB_per_formula_unit": 2.55, "largest_atomic_spin_moment_μB": 2.95}, "structure": {"cell": {"a": 3.827, "c": 6.08}, "sites": [["Cr", "1a", 0, 0, 0], ["Te", "2d", "1/3", "2/3", 0.253]], "relaxed_in": "r²SCAN+D3", "starting_structure": "a calculated one from the Materials Project", "before_relaxation": {"space_group": "P-3m1", "cell": {"a": 3.863, "c": 6.2}, "sites": [["Cr", "1a", 0, 0, 0], ["Te", "2d", "1/3", "2/3", 0.2479]]}}, "notes_on_the_results": {"notes": ["Relaxed CrTe₂: space group P-3m1, 3 atoms in the primitive cell, 25.71 Å³ per atom, 6.61 g/cm³", "Neighbours: Cr has 6 Te at 2.69 Å [CrTe₆ octahedron]. Te has 3 Cr at 2.69 Å. The shortest Cr–Cr distance is 3.83 Å.", "The strongest bonds, judged by their lengths, form layers, and the shortest contact between those is Te–Te at 3.73 Å.", "Formation energy: −0.396 eV per atom, from antiferromagnetic bcc Cr (space group Im-3m) and trigonal Te (space group P3_121).", "D3's coefficients for Cr aren't steady in this crystal. As its lengths go from 85% to 102%, their change moves D3's energy by 59 meV per atom, by the program s-dftd3. In our tests of HSE06+D3, crystals in which it moved by over 8 meV per atom typically came out 2% larger in volume than in r²SCAN+rVV10, and others 3% smaller. So this cell and its energy may be false.", "Magnetism: undecided, since the lowest states are too close to rank with confidence. One has opposed spins and no net moment, and the results here are for another, which is ferromagnetic, with a net moment of 2.55 μB per formula unit (μ₀M = 0.386 T). The moments within atomic spheres, whose radii are about 0.4 of each atom's shortest bond and so grow with it, are Cr 2.95, Te −0.19 μB.", "This is the lowest state found from eight collinear starts. On the structure relaxed from parallel spins, rougher runs with fewer k-points give the states these energies in meV per Cr, by the share of Cr–Cr pairs that are opposed: parallel, 0; none at 3.83 Å, all at 6.08 Å and none at 6.63 Å, +1.5; 1/3 at 3.83 Å, none at 6.08 Å and 2/3 at 6.63 Å, +54; 2/3 at 3.83 Å, none at 6.08 Å and 1/3 at 6.63 Å, +91. With each relaxed and with the full k-points, the best other state lies 2.6 meV per Cr higher. The list leaves out further states, from +94 up.", "Band gap (r²SCAN+D3): none, so it is a metal. The density of states at the Fermi level, averaged over about 0.1 eV, is 0.43 per eV per atom. Its spin polarisation is 29%, in favour of the majority spin."], "on_the_method": {"caveats": ["D3's coefficients for Cr aren't steady in this crystal. As its lengths go from 85% to 102%, their change moves D3's energy by 59 meV per atom, by the program s-dftd3. In our tests of HSE06+D3, crystals in which it moved by over 8 meV per atom typically came out 2% larger in volume than in r²SCAN+rVV10, and others 3% smaller. So this cell and its energy may be false.", "D3's coefficients change steeply with this crystal's size, which may have given it a false cell, energy, modulus or magnetic order."]}}, "run_times": {"this_calculation": ["r²SCAN+D3 single point, 7 runs: from 4 s (3 atoms, 144 k-points, spin-polarised) to 9 s (6 atoms, 288 k-points, spin-polarised, light settings) on 4 vCPUs (AMD EPYC), summing to 40 s.", "r²SCAN+D3 single point, 3 runs (12 atoms, 144 k-points, spin-polarised, light settings): 8 to 14 s each on 16 vCPUs (AMD EPYC), summing to 31 s.", "r²SCAN+D3 relaxation (3 atoms, 576 k-points, spin-polarised, 7 steps): 18 s on 4 vCPUs (AMD EPYC).", "r²SCAN+D3 relaxation, 4 runs (spin-polarised): from 10 s (6 atoms, 300 k-points, 8 steps) to 22 s (6 atoms, 1,734 k-points, 5 steps) on 16 vCPUs, summing to 63 s.", "r²SCAN+D3 single point with band energies (3 atoms, 3,468 k-points, bands at 349 k-points, spin-polarised): 13 s on 16 vCPUs (AMD EPYC).", "s-dftd3, D3 dispersion energies at several volumes (3 atoms): 1 s on 4 vCPUs (AMD EPYC).", "Together these used 32 vCPU-minutes."]}}